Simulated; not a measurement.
{"formula": "Cs3Tl2InCl6", "space_group": "C2/m", "property": "Bader charges", "method": {"name": "r²SCAN+rVV10, with Bader's analysis of the density", "program": "our DFT code", "known_error": "In our tests on over 100 crystals, our DFT code's and VASP's mean charges of an element differed by 0.01 e in the median, and by about 0.3 e at most, in perchlorates, where our DFT code's match a calculation with all the electrons."}, "notes": ["A Bader charge is not an oxidation state: in a salt it's usually smaller, and in an alloy it also counts how the atoms share the space.", "Our own script averages the atoms' charges, and gives any maximum of the density on a bond between two like atoms of a non-metal or metalloid to those atoms.", "The values leave out spin–orbit coupling.", "The remaining notes are on the crystal's structure and ground state.", "Without spin–orbit coupling, the gap in r²SCAN+rVV10 of a halide of Tl or Pb is typically about 10% too narrow.", "With spin–orbit coupling a gap in r²SCAN+rVV10 is usually too narrow, so it needn't be nearer the real one than the gap without."], "values": {"mean_charges_e": {"Cs": 0.85, "Tl": 0.73, "In": 0.78, "Cl": -0.8}, "mean_basin_volumes_Å3": {"Cs": 38.9, "Tl": 33.5, "In": 32.7, "Cl": 36.0}}, "structure": {"cell": {"a": 8.164, "b": 14.141, "c": 8.044, "beta": 109.77}, "sites": [["Cs", "2a", 0, 0, 0], ["Cs", "4g", 0, 0.3333, 0], ["Tl", "4h", 0, 0.1667, 0.5], ["In", "2d", 0, 0.5, 0.5], ["Cl", "4i", 0.2429, 0, 0.7267], ["Cl", "8j", 0.2419, 0.3337, 0.7267]], "relaxed_in": "r²SCAN+rVV10", "starting_structure": "a calculated one from the Alexandria database"}, "ground_state": {"method": "r²SCAN+rVV10", "program": "our DFT code", "energy_above_hull_meV_per_atom": 76, "magnetic_order": "none"}, "run_times": {"this_property": ["Our DFT code, r²SCAN+rVV10 single point with Bader charges (12 atoms, 96 k-points): 10 s on 16 vCPUs (Intel Xeon)."]}}